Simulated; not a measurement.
{"formula": "BiCu3O2(SeO3)2Br", "space_group": "Pmmn", "property": "one free layer's structure and bands, and the energy to peel it off the crystal", "method": {"name": "r²SCAN+rVV10, with HSE06 for the gap that is marked so", "program": "dft", "known_error": "Layers with moments or a Hubbard U are all but untested against measurement, and in our tests of r²SCAN+rVV10 on others its exfoliation energies lay within the wide scatter of measurements for three crystals and 35% under the one measurement for a fourth, the gaps of 11 monolayers were on average a fifth narrower than tunnelling spectra give on a substrate (which itself narrows them), and the ionisation energies of three dichalcogenides were within 0.15 eV of the usual values on a substrate, so that with the narrow gaps their affinities came out 0.4 to 0.6 eV too large, while wide-gap BN's ionisation energy was 1.5 eV too small. Those tests were all without HSE06."}, "notes": ["The layer's other figures leave out spin–orbit coupling.", "The free layer keeps the order of spins that it has within the crystal, and no other was tried.", "The layer was relaxed with about 14 Å of vacuum between its images, keeping its symmetry, and wasn't tested for distortions or unstable vibrations. Its cell is converged to about 0.3% by its stress, with any steps made between relaxations in fixed cells.", "The space group and the ground state are the bulk crystal's, as are the sizes of the errors in the later notes, though their warnings about the method hold for the layer too.", "The remaining notes are on the crystal's structure and ground state.", "Without a U, the gap in r²SCAN+rVV10 of a compound with moments on an open d shell can be several times too narrow.", "r²SCAN+rVV10 can choose the wrong magnetic order, or give one to a crystal that really has none."], "caution": "Some of these results are doubtful; see the notes after them.", "values": {"exfoliation_energy_meV_per_Å2": 43.4, "exfoliation_energy_meV_per_atom": 88, "layer_band_gap_eV": 0.8, "layer_gap_is_direct": null, "layer_least_direct_gap_within_one_spin_eV": 0.82, "layer_least_direct_gap_at": "Γ", "layer_band_gap_hse06_eV": 2.84, "layer_band_gap_with_spin_orbit_eV": 0.76, "layer_ionisation_energy_eV": 5.22, "layer_electron_affinity_eV": 4.42, "layer_magnetic_order": "ferromagnetic", "layer_net_moment_μB_per_formula_unit": 3.0, "layer_thickness_between_outermost_nuclei_Å": 6.01, "layer_strain_when_freed_percent": {"least": -1.0, "greatest": 0.6}, "layer_spacing_in_the_crystal_Å": 7.22, "shortest_contact_between_layers_Å": 2.77}, "structure": {"free_layer": {"layer_group_in_its_standard_setting": "pmmn", "cell": {"a": 6.257, "b": 9.711, "gamma": 90.0}, "columns": ["element", "x", "y", "height_Å", "moment_within_its_sphere_μB"], "atoms": [["Bi", 0.25, 0.25, -1.665, 0.0], ["Bi", 0.75, 0.75, 1.665, 0.0], ["Cu", 0.75, 0.75, -1.565, 0.68], ["Cu", 0.0, 0.0, 0.0, 0.67], ["Cu", 0.0, 0.5, 0.0, 0.67], ["Cu", 0.5, 0.0, 0.0, 0.67], ["Cu", 0.5, 0.5, 0.0, 0.67], ["Cu", 0.25, 0.25, 1.565, 0.68], ["Se", 0.75, 0.0516, -2.834, 0.01], ["Se", 0.75, 0.4484, -2.834, 0.01], ["Se", 0.25, 0.5516, 2.834, 0.01], ["Se", 0.25, 0.9484, 2.834, 0.01], ["Br", 0.25, 0.75, -1.073, 0.03], ["Br", 0.75, 0.25, 1.073, 0.03], ["O", 0.75, 0.6178, -3.005, 0.06], ["O", 0.75, 0.8822, -3.005, 0.06], ["O", 0.5373, 0.0829, -1.779, 0.06], ["O", 0.5373, 0.4171, -1.779, 0.06], ["O", 0.9627, 0.0829, -1.779, 0.06], ["O", 0.9627, 0.4171, -1.779, 0.06], ["O", 0.75, 0.616, -0.099, 0.23], ["O", 0.75, 0.884, -0.099, 0.23], ["O", 0.25, 0.116, 0.099, 0.23], ["O", 0.25, 0.384, 0.099, 0.23], ["O", 0.0373, 0.5829, 1.779, 0.06], ["O", 0.0373, 0.9171, 1.779, 0.06], ["O", 0.4627, 0.5829, 1.779, 0.06], ["O", 0.4627, 0.9171, 1.779, 0.06], ["O", 0.25, 0.1178, 3.005, 0.06], ["O", 0.25, 0.3822, 3.005, 0.06]], "relaxed_in": "r²SCAN+rVV10"}, "bulk_crystal": {"origin_choice": 2, "cell": {"a": 6.318, "b": 9.654, "c": 7.22}, "sites": [["Bi", "2a", 0.25, 0.25, 0.2469], ["Cu", "2a", 0.25, 0.25, 0.7934], ["Cu", "4c", 0, 0, 0], ["Se", "4e", 0.25, 0.5562, 0.6071], ["Br", "2b", 0.25, 0.75, 0.1542], ["O", "4e", 0.25, 0.1135, 0.9907], ["O", "4e", 0.25, 0.1181, 0.5878], ["O", "8g", 0.0396, 0.5828, 0.7532]], "relaxed_in": "r²SCAN+rVV10", "starting_structure": "a measured one from the Crystallography Open Database"}}, "ground_state": {"method": "r²SCAN+rVV10", "program": "dft", "energy_above_hull_meV_per_atom": 0, "magnetic_order": "ferromagnetic", "kind_of_order_is_decided_in_this_method": false}, "notes_on_the_results": {"notes": ["The layer's gap comes out indirect, with its valence top at S and its conduction bottom at Γ, but by under 0.1 eV, too little for the method to settle.", "In HSE06, by the DFT code, at the same positions and without spin–orbit coupling, the layer's gap is 2.84 eV. The crystal's gap in HSE06 is 2.93 eV.", "In the DFT code's r²SCAN+rVV10, the layer's gap is 0.76 eV with spin–orbit coupling and 0.80 eV without. The gaps alone don't show whether it has inverted the bands. The edges weren't searched for, so the gap with it may be narrower. The run with the coupling was started with the spins along the layer's normal.", "The shortest contact between the crystal's layers is Bi–O, which may be partly a chemical bond, unlike those in the van der Waals crystals of our tests.", "The remaining notes are on the crystal's structure and ground state.", "The magnetic order is undecided, since the lowest states are too close to rank with confidence.", "The gap depends on the order: in r²SCAN+rVV10 and on the same k-points, another state, with opposed spins and no net moment, has a gap that is 0.09 eV wider."]}, "run_times": {"this_property": ["r²SCAN+rVV10 single point, 13 runs (30 atoms, spin-polarised): from 24 s to 35 s (both of those: 100 k-points) on 16 vCPUs (AMD EPYC), summing to 6.8 min.", "r²SCAN+rVV10 relaxation in a fixed cell, 4 runs (30 atoms, 20 k-points, spin-polarised, cell with vacuum): from 39 s to 51 s (both of those: 6 steps) on 16 vCPUs (AMD EPYC), summing to 3.1 min.", "r²SCAN+rVV10 single point with band energies, 13 runs (30 atoms, spin-polarised, cell with vacuum): from 34 s to 1.9 min (both of those: 20 k-points, bands at 14 k-points) on 16 vCPUs, summing to 13 min.", "HSE06 single point with band energies, 2 runs (30 atoms, bands at 2 k-points, spin-polarised): 63 s (24 k-points) and 76 s (6 k-points, cell with vacuum) on 32 vCPUs (AMD EPYC).", "r²SCAN+rVV10+SOC single point with band energies (30 atoms, 12 k-points, bands at 15 k-points, cell with vacuum): 1.9 min on 16 vCPUs (AMD EPYC).", "Together these used 7.8 vCPU-hours."]}}